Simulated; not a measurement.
{"formula": "Sc3GaTe6", "space_group": "Cmc2_1", "property": "point defect", "of": {"defect": "Ga vacancy"}, "method": {"name": "HSE06 supercell at one k-point, with the atoms held where r²SCAN+rVV10 left them after a search in PBEsol, and corrected for its size", "program": "VASP 6.6.1, with our DFT code for the band gap and the permittivities, and pydefect 0.10.1 for the correction", "known_error": "This sort of defect wasn't checked systematically, but donors' levels deeper than 0.1 eV were 0.3 eV from measured ones on average, and anion vacancies' 0.5 eV."}, "notes": ["Charges from +1 to −3 were calculated, in a supercell of 60 atoms whose images lie 11.5 Å apart. There, at one mean-value k-point, away from Γ, VASP relaxed 28 defect structures with PBEsol, and then, with r²SCAN+rVV10, the best at each charge that the defect held. A relaxation stops, often at its first step in the second functional, once it is predicted to gain under 4 meV more in the first or 8 meV in the second, and that gain is counted. One that runs out of steps may have up to 50 meV left. The size correction (after Kumagai and Oba) uses a static permittivity of 18 to 20 by axis.", "At a charge of −1 or above, the vacancy's holes can bond the anions around it in many ways. So further starting structures brought those anions together, or moved one towards the empty site. The most promising new structures, if any, were also relaxed in r²SCAN+rVV10, and count where it finds them clearly lower. A still lower one isn't ruled out.", "Only the nearest neighbours are listed, so longer bonds may be left out.", "The remaining notes are on the crystal's structure and ground state.", "Without spin–orbit coupling, a narrow gap in r²SCAN+rVV10 of a compound of Sb, Te, Hg or Tl can be too wide as well as too narrow."], "structure": {"cell": {"a": 11.573, "b": 14.313, "c": 6.953}, "sites": [["Sc", "4a", 0, 0.0924, 0], ["Sc", "8b", 0.1816, 0.4036, 0.1103], ["Ga", "4a", 0, 0.2939, 0.6392], ["Te", "4a", 0, 0.2795, 0.2673], ["Te", "4a", 0, 0.4621, 0.7981], ["Te", "8b", 0.1647, 0.039, 0.3019], ["Te", "8b", 0.1721, 0.2251, 0.8376]], "relaxed_in": "r²SCAN+rVV10", "starting_structure": "a calculated one from the Alexandria database"}, "values": {"host_band_gap_eV": 1.05, "stable_charges": [1, -1, -3], "transition_levels": [{"charges": "+1/-1", "above_valence_band_eV": 0.33, "below_conduction_band_eV": 0.72}, {"charges": "-1/-3", "above_valence_band_eV": 0.62, "below_conduction_band_eV": 0.43}]}, "ground_state": {"method": "r²SCAN+rVV10", "program": "our DFT code", "energy_above_hull_meV_per_atom": 108, "magnetic_order": "none"}, "notes_on_the_results": {"notes": ["VASP then ran HSE06 on five of the defect's structures and on the perfect cell, with the atoms held. Those are the states that were stable in r²SCAN or might become so, and the hybrid hasn't tested any other charge. The valence-band top is the perfect cell's highest level, moved by r²SCAN's step from its k-point to the true top, and the gap of 1.1 eV is HSE06's by our DFT code. These values leave out spin–orbit coupling, which narrows the ground state's gap by 0.07 eV.", "A hybrid can put a charge's structures and spins in another order than r²SCAN+rVV10 does, and tends to favour bonds between anions. So any other one that r²SCAN+rVV10 had relaxed was to be repeated too, if by r²SCAN+rVV10's differences of energy it would come within 0.2 eV of being stable in HSE06, or within 0.8 eV where it has more such bonds than r²SCAN+rVV10's choice. That added one run, at a charge of +1, but that changes none of the stable states.", "As the Fermi level rises through the gap, the defect's charge goes from +1 to −1, then −3. (+1/−1) lies 0.33 eV above the valence-band top and 0.72 eV below the conduction-band bottom. It takes more than one electron at once (negative U), and there the charge 0 lies 0.19 eV higher. (−1/−3) lies 0.62 eV above the valence-band top and 0.43 eV below the conduction-band bottom. It takes more than one electron at once (negative U), and there the charge −2 lies 0.13 eV higher.", "Counting from the valence-band top, the study from r²SCAN+rVV10's energies, in the same gap, has (+1/−1) at 0.25 eV; (−1/−3) at 0.52 eV.", "At a charge of −3, its 4 nearest Te (at first 2.59 to 2.65 Å away) move by under 0.05 Å on average. At a charge of −1, its 4 nearest Te (at first 2.59 to 2.65 Å away) move by up to 0.2 Å outwards and 0.6 Å inwards, and two Te have formed a bond of 2.89 Å. At a charge of +1, one Te atom nearby moves 1.4 Å towards the site, and then has 3 Te at 2.83 to 3.36 Å and 2 Sc at 3.14 to 3.36 Å, while one other Te atom moves 0.8 Å towards the site."]}, "run_times": {"this_property": ["Our DFT code, r²SCAN single point, 2 runs (20 atoms): 19 s (16 k-points) and 47 s (64 k-points) on 4 vCPUs (AMD EPYC).", "Our DFT code, r²SCAN single point with band energies, 2 runs (20 atoms, 48 k-points): 29 s (bands at 20 k-points) and 60 s (bands at 67 k-points) on 16 vCPUs (AMD EPYC).", "Our DFT code, r²SCAN single point with band energies, 2 runs (20 atoms): 53 s (48 k-points, bands at 7 k-points) and 60 s (54 k-points, bands at 4 k-points) on 4 vCPUs (AMD EPYC).", "Our DFT code, HSE06 single point with band energies (20 atoms, 36 k-points, bands at 3 k-points): 5.1 min on 32 vCPUs (AMD EPYC).", "Our DFT code, r²SCAN DFPT Γ-point phonons, permittivity and Born charges with their ground state (20 atoms, 64 k-points, 216-point k-mesh for the density and further k-points of its own for the field's response): 11 min on 16 vCPUs (AMD EPYC).", "pydefect, finite-size charge corrections, 37 runs: 2 to 4 s each on 4 vCPUs, summing to 95 s.", "Its runs, timed or not, include those on the perfect crystal, and the semilocal search for the defect's structures."]}}